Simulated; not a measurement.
{"formula": "Ca2NiRhSn2", "space_group": "Pmc2_1", "property": "electric field gradients and quadrupole couplings", "method": {"name": "r²SCAN", "program": "our DFT code", "known_error": "In our tests on 74 crystals, 83 quadrupole couplings of various elements lay typically 10% from the measured ones, and within 25% four times in five, though small ones can be far off."}, "notes": ["The gradients are for atoms at rest. Vzz is the tensor's principal value of largest size. A coupling is the size of eQVzz/h, for the isotope's tabulated quadrupole moment Q (Stone, IAEA, INDC(NDS)-0833, 2021). A site's number counts its element's sites in the structure's order.", "Spin–orbit coupling is left out, which can move the gradients at and beside Sn. In our tests it moved some heavy elements' by next to nothing, and Bi's in Bi₂Se₃ by over half.", "The gradient at Ni is less sure than the known error says. In our repeats of gradients over 0.3 × 10²¹ V/m² that passed our other checks, our DFT code's and VASP's sizes differed by over a quarter at 17 of 48 sites of Ni and 12 of 44 of Ir, against 4% of all others."], "caution": "Some of these results are doubtful; see the notes after them.", "values": {"sites": {"Ca1": {"Vzz_1e21_V_per_m2": 1.69, "asymmetry": 0.06, "Vzz_axis": "at 63° to its shortest bond (to Rh)", "isotope": "43Ca", "quadrupole_coupling_size_MHz": 1.67, "highest_NQR_line_MHz": 0.358}, "Ca2": {"Vzz_1e21_V_per_m2": -0.9, "asymmetry": 0.72, "Vzz_axis": "at 28° to its shortest bond (to Rh)", "isotope": "43Ca", "quadrupole_coupling_size_MHz": 0.884, "highest_NQR_line_MHz": 0.179}, "Ni": {"Vzz_1e21_V_per_m2": -2.37, "asymmetry": 0.81, "isotope": "61Ni", "quadrupole_coupling_size_MHz": 9.27, "highest_NQR_line_MHz": 5.11}, "Rh": {"Vzz_1e21_V_per_m2": 4.41, "asymmetry": 0.15}, "Sn1": {"Vzz_1e21_V_per_m2": 4.54, "asymmetry": 0.07}, "Sn2": {"Vzz_1e21_V_per_m2": 8.6, "asymmetry": 0.28}}}, "structure": {"cell": {"a": 4.545, "b": 7.647, "c": 7.369}, "sites": [["Ca", "2a", 0, 0.0618, 0], ["Ca", "2b", 0.5, 0.4326, 0.0378], ["Ni", "2a", 0, 0.3491, 0.702], ["Rh", "2b", 0.5, 0.1515, 0.3194], ["Sn", "2a", 0, 0.339, 0.3439], ["Sn", "2b", 0.5, 0.1766, 0.6894]], "relaxed_in": "r²SCAN", "starting_structure": "a calculated one, made by putting other elements into a structure from the Materials Project or the Crystallography Open Database and relaxing it with the learned potential PET-OMat"}, "ground_state": {"method": "r²SCAN", "program": "our DFT code", "energy_above_hull_meV_per_atom": 13, "magnetic_order": "none"}, "notes_on_the_results": {"notes": ["At Ni, Rh, Sn1 and Sn2, a coarser mesh of k-points may change the gradient by up to a quarter, or by 0.04 × 10²¹ V/m² where it is small.", "Where the asymmetry is near 1, Vzz's sign and axis say little."]}, "run_times": {"this_property": ["Our DFT code, r²SCAN single point with electric field gradients, 2 runs (12 atoms): 20 s (350 k-points) and 31 s (720 k-points) on 16 vCPUs (AMD EPYC)."]}}